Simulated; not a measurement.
{"material": "amorphous Ge₂₈As₂₇Se₂₅Te₂₀", "family": "selector and phase-change alloys", "design": {"base": "Se", "second": "As", "second_percent": 27, "third": "Te", "third_percent": 20, "fourth": "Ge", "fourth_percent": 28}, "nominal_atomic_percent": {"As": 27.0, "Ge": 28.0, "Se": 25.0, "Te": 20.0}, "method": "One cell of this glass, which learned potentials quenched from the melt and DFT then relaxed. One cell's values scatter about the glass's. The melts were cooled under a load, which was chosen to bring six trial glasses near their measured densities. So fast a quench leaves more disorder than a real glass has, and the composition may really crystallise or unmix. VASP then calculated the cells in r²SCAN+rVV10 at one k-point, without spin. A cell counts as relaxed if no force is over 0.15 eV/Å. A learned potential proposes how the ions follow a strain or a field, and directions in which it slides are pinned. That can leave one cell's modulus a fifth too high. The moduli are Voigt's averages, an upper bound. Neighbours are counted within 0.4 Å of the sum of their covalent radii but not across four-membered rings, and their means are over the atoms. The mean bond length averages each kind of bond's median. The formation energy is from the elements' crystals and molecules, whose runs had their own cutoff and k-meshes, with no correction. The electrons' responses are plain r²SCAN's. The spectrum is of independent electrons on a finer mesh, with the empty bands raised by HSE06's shift. Tauc's line is fitted where α is 100,000 to 400,000 per cm. The index is at 1550 nm, from that spectrum alone. The index leaves out the defects' absorption, below the Tauc gap or under 0.25 eV in r²SCAN. A nearly gapless cell's index can be a fifth from the others'.", "check_against_measurements": {"summary": "Against measurements on chalcogenide films and glasses, this method's mean error, and its root-mean-square error in a change, were: density 3% low and 4% (32 cases, and 1 with no value); Young's modulus 14% low and 20% (32 cases); index 7% high and 11% (18 cases); dielectric constant κ 4% high and 24% (8 cases, and 2 with no value); Tauc gap 22% low and 29% (27 cases). Over amorphous materials of all sorts, they were 1% high and 2% for 50 bond lengths, and 1% high and 13% for 53 coordination numbers. Between like materials the Tauc gap did no better than predicting no change. There were too few cases to judge dielectric constant κ. No formation energy or thermal conductivity was compared.", "properties": {"density": {"bar": "met", "least_change_taken_as_resolved": "10%"}, "Young's modulus": {"bar": "missed, with an error in a change of 20%, against a bar of 13% and 44% for predicting no change", "least_change_taken_as_resolved": "22%"}, "refractive index": {"bar": "missed, with an error in a change of 11%, against a bar of 3.5% and 22% for predicting no change", "least_change_taken_as_resolved": "13%"}, "mean bond length": {"bar": "missed, with an error in a change of 2.7% among films, against a bar of 2% and 22% for predicting no change", "least_change_taken_as_resolved": "4%"}, "mean coordination number": {"bar": "missed, with an error in a change of 13% (15% among films), against a bar of 10% and 69% for predicting no change", "least_change_taken_as_resolved": "17%"}}, "failed": {"Tauc gap, between like materials": "an error in a change of 29%, against a bar of 9% and 24% for predicting no change"}}, "atoms_in_the_cell": {"As": 28, "Ge": 29, "Se": 26, "Te": 21}, "density_g_per_cm3": 4.94, "youngs_modulus_gpa": 22.12, "mean_coordination": 2.808, "mean_bond_length_angstrom": 2.519, "formation_energy_ev_per_atom": -0.028, "static_dielectric_constant": 17.276, "refractive_index": 3.487, "tauc_gap_ev": 0.993, "bulk_modulus_gpa": 17.526, "shear_modulus_gpa": 8.576, "electronic_dielectric_constant": 10.74, "hse06_gap_between_levels_at_gamma_ev": 1.051, "failures": [], "structure_from_the_learned_potential": {"cubic_cell_side_angstrom": 14.415, "positions_angstrom": {"As": [[14.145, 5.92, 3.231], [0.73, 4.29, 6.426], [1.791, 3.485, 10.725], [8.919, 12.645, 12.494], [1.973, 0.3, 12.204], [5.677, 0.525, 13.575], [3.442, 13.907, 14.11], [9.558, 5.911, 11.417], [3.439, 1.653, 10.734], [9.585, 9.385, 13.178], [7.51, 8.201, 3.681], [9.695, 0.242, 9.218], [1.263, 6.34, 5.154], [1.263, 6.955, 13.357], [10.408, 2.287, 10.472], [13.117, 2.206, 4.672], [5.982, 1.313, 1.516], [13.297, 9.731, 12.987], [8.028, 7.679, 12.214], [1.126, 2.7, 4.542], [3.464, 1.351, 1.347], [9.224, 6.889, 9.179], [4.861, 12.874, 10.382], [3.51, 3.469, 0.003], [8.036, 11.057, 14.196], [7.305, 14.387, 11.809], [11.773, 6.553, 12.373], [1.245, 9.432, 13.657]], "Ge": [[6.526, 8.464, 5.954], [11.795, 0.128, 7.824], [1.072, 9.437, 1.713], [4.077, 6.014, 6.114], [1.95, 12.275, 8.174], [5.989, 10.75, 10.912], [5.544, 13.123, 4.696], [9.775, 9.92, 5.577], [8.557, 2.083, 12.154], [10.228, 13.262, 3.606], [9.455, 4.48, 0.454], [8.564, 1.229, 7.253], [6.274, 2.278, 4.846], [14.354, 0.967, 9.771], [11.815, 13.313, 5.595], [11.903, 6.621, 7.148], [6.921, 5.839, 2.942], [8.193, 4.878, 6.197], [11.761, 12.926, 11.216], [14.288, 10.309, 4.901], [8.171, 6.528, 14.32], [4.069, 0.784, 7.625], [8.68, 0.913, 3.894], [4.798, 2.541, 12.54], [3.844, 9.402, 3.392], [3.222, 8.734, 11.0], [13.263, 14.203, 2.215], [3.637, 5.241, 10.436], [0.332, 7.117, 11.018]], "Se": [[3.559, 6.712, 12.663], [8.963, 4.577, 2.831], [5.293, 8.847, 9.694], [6.022, 6.145, 0.782], [0.601, 14.404, 0.765], [7.862, 13.805, 5.832], [2.618, 7.659, 2.32], [13.388, 9.344, 2.8], [12.929, 2.184, 8.098], [12.231, 1.928, 2.473], [11.53, 12.702, 1.674], [6.017, 9.62, 2.485], [1.134, 4.092, 2.608], [2.146, 6.991, 9.43], [9.845, 4.836, 8.037], [4.259, 0.819, 5.02], [6.387, 6.444, 7.274], [13.119, 5.431, 10.673], [13.31, 13.092, 9.122], [10.024, 2.186, 5.664], [9.015, 2.161, 0.066], [11.112, 8.276, 8.89], [9.097, 11.133, 3.651], [6.338, 13.516, 2.349], [7.901, 10.019, 7.119], [1.639, 0.245, 7.671]], "Te": [[14.384, 8.067, 6.599], [13.561, 12.335, 13.119], [13.966, 9.517, 10.468], [9.818, 8.152, 1.109], [12.242, 4.719, 4.557], [12.163, 1.074, 12.002], [11.989, 10.891, 6.603], [4.886, 4.473, 3.946], [8.5, 11.163, 10.356], [4.765, 12.404, 7.809], [3.144, 3.831, 7.525], [5.619, 10.423, 13.463], [6.763, 3.935, 11.592], [4.033, 9.301, 5.984], [2.488, 11.466, 2.648], [11.985, 4.721, 14.287], [10.36, 7.464, 5.014], [14.211, 13.614, 4.616], [1.167, 3.16, 13.278], [2.37, 12.238, 11.006], [6.592, 2.915, 7.532]]}}, "structure_relaxed_by_dft": {"cubic_cell_side_angstrom": 14.429, "positions_angstrom": {"As": [[14.363, 6.048, 3.176], [0.634, 4.39, 6.443], [1.666, 3.505, 10.829], [8.897, 12.747, 12.474], [1.885, 0.31, 12.263], [5.659, 0.577, 13.555], [3.383, 14.023, 14.167], [9.549, 5.987, 11.434], [3.338, 1.677, 10.791], [9.666, 9.491, 13.266], [7.578, 8.0, 3.818], [9.648, 0.275, 9.158], [1.304, 6.468, 5.229], [1.205, 7.175, 13.459], [10.386, 2.359, 10.341], [13.187, 2.225, 4.366], [5.967, 1.366, 1.487], [13.371, 10.016, 13.238], [8.087, 7.805, 12.269], [1.177, 2.78, 4.625], [3.437, 1.494, 1.344], [9.202, 6.878, 9.146], [4.814, 12.861, 10.395], [3.532, 3.63, 0.007], [8.055, 11.172, 14.231], [7.25, 0.022, 11.727], [11.764, 6.659, 12.374], [1.339, 9.671, 13.802]], "Ge": [[6.605, 8.313, 6.086], [11.749, 0.145, 7.71], [1.187, 9.58, 1.844], [4.102, 5.968, 6.11], [1.804, 12.309, 8.207], [5.987, 10.746, 10.946], [5.575, 13.049, 4.631], [9.834, 9.834, 5.568], [8.509, 2.168, 12.006], [10.24, 13.218, 3.531], [9.431, 4.506, 0.395], [8.563, 1.222, 7.158], [6.214, 2.199, 4.799], [14.26, 1.063, 9.702], [11.757, 13.29, 5.544], [11.962, 6.458, 7.152], [6.943, 5.718, 2.951], [8.091, 4.818, 6.223], [11.655, 12.935, 11.019], [14.356, 10.323, 5.045], [8.201, 6.603, 14.375], [4.062, 0.67, 7.595], [8.579, 0.779, 3.811], [4.759, 2.612, 12.544], [3.939, 9.33, 3.543], [3.272, 8.766, 11.089], [13.431, 13.947, 2.147], [3.506, 5.274, 10.462], [0.283, 7.29, 11.108]], "Se": [[3.499, 6.791, 12.751], [8.996, 4.472, 2.781], [5.362, 8.779, 9.772], [6.046, 6.189, 0.81], [0.97, 13.199, 1.125], [7.892, 13.724, 5.827], [2.664, 7.7, 2.331], [13.486, 9.436, 2.892], [12.873, 2.211, 7.932], [12.954, 1.855, 1.996], [11.52, 12.674, 1.564], [6.108, 9.468, 2.634], [1.387, 4.202, 2.711], [2.069, 7.103, 9.493], [9.736, 4.768, 8.08], [4.22, 0.68, 5.012], [6.375, 6.323, 7.441], [13.174, 5.504, 10.759], [13.29, 13.18, 9.02], [9.979, 2.177, 5.54], [8.962, 2.214, 14.348], [11.174, 8.168, 8.802], [9.035, 11.137, 3.743], [6.331, 13.54, 2.303], [7.996, 9.912, 7.17], [1.595, 0.242, 7.618]], "Te": [[14.281, 8.057, 6.741], [13.537, 12.616, 12.918], [13.778, 9.666, 10.668], [9.853, 8.21, 1.165], [12.346, 4.717, 4.235], [12.062, 1.065, 11.9], [12.007, 10.885, 6.623], [4.86, 4.388, 3.868], [8.516, 11.165, 10.418], [4.666, 12.326, 7.842], [3.025, 3.931, 7.634], [5.664, 10.428, 13.517], [6.686, 4.006, 11.471], [4.111, 9.147, 6.129], [2.665, 11.503, 2.896], [11.971, 4.774, 14.225], [10.481, 7.388, 5.006], [14.168, 13.598, 4.636], [1.129, 3.337, 13.413], [2.292, 12.314, 11.073], [6.523, 2.838, 7.466]]}}, "run_times": ["melt and quench on a learned NEP in LAMMPS, and an anneal on PET-MAD-S 1.6, 6 runs (96 to 104 atoms): 1,155 to 1,262 s each on 4 vCPUs (AMD EPYC).", "r²SCAN+rVV10 relaxation in VASP, 6 runs (96 to 104 atoms): 306 to 1,061 s each on 16 vCPUs (AMD EPYC, Intel Xeon).", "r²SCAN response to a field in VASP, 4 runs (96 to 104 atoms): 1,879 to 3,099 s each on 16 vCPUs (AMD EPYC).", "r²SCAN+rVV10 force constants in VASP, 4 runs (96 to 104 atoms): 573 to 653 s each on 16 vCPUs (AMD EPYC).", "r²SCAN+rVV10 elastic constants in VASP, 6 runs (96 to 104 atoms): 694 to 1,499 s each on 16 vCPUs (AMD EPYC, Intel Xeon).", "HSE06 levels in VASP, 4 runs (96 to 104 atoms): 211 to 289 s each on 16 vCPUs (AMD EPYC).", "r²SCAN optical spectrum in VASP, 4 runs (96 to 104 atoms): 379 to 725 s each on 16 vCPUs (AMD EPYC, Intel Xeon)."]}